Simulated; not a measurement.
{"formula": "YMg", "space_group": "Pm-3m", "property": "the elastic constants, and the bulk, shear and Young's moduli", "method": {"name": "small strains, starting from the crystal as relaxed in r²SCAN+D3", "program": "our DFT code", "run_in": "r²SCAN+D3", "as_run": ["Our DFT code strained the relaxed crystal, in r²SCAN+D3."], "in_general": "The cell is strained slightly along each independent direction, its atoms are relaxed, and the elastic constants are read from the stresses, in the ground state's own method and magnetic order. The moduli are Hill's means for a dense polycrystal at 0 K. They say how a perfect crystal gives at first, and nothing of when it yields or breaks. Our DFT code, VASP or ABINIT gives the forces and stresses, and our own scripts fit the constants to them. Outside our DFT code they also relax the atoms, and they correct VASP's stress for its cutoff."}, "notes": ["Our DFT code strained the relaxed crystal, in r²SCAN+D3."], "caution": "Some of these results are doubtful; see the notes after them.", "structure": {"cell": {"a": 3.789}, "sites": [["Y", "1a", 0, 0, 0], ["Mg", "1b", 0.5, 0.5, 0.5]], "relaxed_in": "r²SCAN+D3", "starting_structure": "a measured one from the Crystallography Open Database"}, "values": {"bulk_modulus_in_GPa": 45, "shear_modulus_in_GPa": 26, "Young's_modulus_in_GPa": 65}, "notes_on_the_results": {"notes": ["Elastic constants in GPa (atoms relaxed under strains of about 2%): C₁₁ = 60.2, C₁₂ = 38.0, C₄₄ = 44.9.", "A polycrystal, by Hill's mean: bulk modulus 45.4 GPa, shear modulus 25.9 GPa, Young's modulus 65.2 GPa, Poisson's ratio 0.26. The crystal is so anisotropic that the mean is only a rough guide, since Reuss's and Voigt's bounds put the shear modulus between 20.3 and 31.4 GPa."]}, "run_times": {"this_calculation": ["Our DFT code, r²SCAN+D3 relaxation in a fixed cell for the elastic constants, 2 runs (2 atoms, 22×22×22 k-mesh, 1 step): 8 to 15 s each on 16 vCPUs."]}}